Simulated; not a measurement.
{"formula": "CrMnNiGa", "space_group": "F-43m", "property": "Bader charges", "method": {"name": "r²SCAN, with Bader's analysis of the density", "program": "our DFT code", "known_error": "In our tests on over 100 crystals, our DFT code's and VASP's mean charges of an element differed by 0.01 e in the median, and by about 0.3 e at most, in perchlorates, where our DFT code's match a calculation with all the electrons."}, "notes": ["A Bader charge is not an oxidation state: in a salt it's usually smaller, and in an alloy it also counts how the atoms share the space.", "Our own script averages the atoms' charges, and gives any maximum of the density on a bond between two like atoms of a non-metal or metalloid to those atoms.", "Electrons between the atoms, as in an electride, count as an atom's unless the density has a maximum there.", "The remaining notes are on the crystal's structure and ground state.", "r²SCAN puts the magnetic metals Cr, Fe and Co too low in energy beside many of their compounds, so one that has been made can seem unstable, most of all where that element is among its competing phases.", "r²SCAN can give a metal moments that are too large, or that the real one lacks, and can choose the wrong order."], "structure": {"cell": {"a": 5.895}, "sites": [["Cr", "4a", 0, 0, 0], ["Mn", "4c", 0.25, 0.25, 0.25], ["Ni", "4b", 0.5, 0.5, 0.5], ["Ga", "4d", 0.75, 0.75, 0.75]], "relaxed_in": "r²SCAN", "starting_structure": "a calculated one from the Alexandria database"}, "values": {"mean_charges_e": {"Cr": 0.4, "Mn": 0.35, "Ni": -0.56, "Ga": -0.2}, "mean_basin_volumes_Å3": {"Cr": 11.9, "Mn": 11.8, "Ni": 13.5, "Ga": 14.0}}, "ground_state": {"method": "r²SCAN", "program": "our DFT code", "energy_above_hull_meV_per_atom": 54, "magnetic_order": "ferrimagnetic"}, "run_times": {"this_property": ["Our DFT code, r²SCAN single point with Bader charges (4 atoms, 16×16×16 k-mesh, spin-polarised): 60 s on 4 vCPUs (AMD EPYC)."]}}